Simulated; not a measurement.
{"formula": "YNb2O6", "space_group": "C2/m", "property": "relaxed structure and formation energy", "method": {"name": "r²SCAN", "program": "dft", "known_error": "On oxides and halides in our tests, it missed measured formation enthalpies by 0.07 eV per atom and volumes by 1% on average. Its competing phases and elements may have used any of our builds. Put on one zero, their energies agreed within 0.13 meV per atom in nine of ten, but about one magnetic run in fifty ended in another state."}, "notes": ["A learned potential took the relaxation's first steps, and DFT finished it. No distortion of lower symmetry was looked for, except any that an order of spins or orbitals brings, so the crystal may be unstable against one.", "The hull is built from a list of measured and predicted phases of these elements, in the same method. Most of those were relaxed by a learned potential and then loosely by DFT, which in a few left the potential's cell as it was.", "In our tests the cohesive energies of 22 transition metals missed by 0.4 eV per atom on average, and a compound carries its elements' errors in proportion.", "The states at the Fermi level are averaged over about 0.1 eV.", "A label such as O1 counts that element's sites, in the structure's order.", "The formation energy is relative to hcp Y (ferromagnetic in r²SCAN, unlike the real metal; the moments lower that metal by about 40 meV per Y atom), bcc Nb and O₂ molecules.", "Our list of phases has no other structure of this formula, so none was compared.", "Without a U, r²SCAN can turn an insulating oxide or halide with moments into a metal.", "r²SCAN can give a metal moments that are too large, or that the real one lacks, and can choose the wrong order."], "values": {"formation_energy_eV_per_atom": -3.142, "energy_above_hull_meV_per_atom": 98, "cohesive_energy_eV_per_atom": 6.92, "band_gap_eV": 0.0, "states_at_fermi_level_per_eV_per_atom": 0.17, "unenhanced_sommerfeld_coefficient_mJ_per_K2_per_mol_of_atoms": 0.39, "density_g_per_cm3": 5.03, "volume_Å3_per_atom": 13.59, "magnetic_order": "antiferromagnetic", "kind_of_order_is_decided_in_this_method": true, "net_moment_μB_per_formula_unit": 0.0, "dimensions_of_bonding": 3, "is_polar": false, "nearest_neighbours_Å": {"Nb–O": 1.87, "Y–O": 2.27}, "neighbours": {"Y": "6 O (2 at 2.27 and 4 at 2.34 Å) [YO₆ octahedron, angles 70 to 110°; 2 more O at 3.00 Å]", "Nb": "6 O at 1.87 to 2.25 Å [NbO₆ octahedron, uneven bonds, angles 74 to 106°]", "O1": "2 Nb at 1.87 and 2.25 Å and 1 Y at 2.27 Å", "O2": "3 Nb (2 at 1.99 and 1 at 2.21 Å)", "O3": "1 Nb at 1.90 Å and 2 Y at 2.34 Å"}, "shortest_distances_of_other_pairs_Å": {"Nb–Nb": 3.24, "Y–Nb": 3.65, "Y–Y": 3.83}, "lowest_mixture_of_other_formulas": [{"formula": "YNbO4", "space_group": "C2/c", "share_of_atoms": 0.667, "formation_energy_eV_per_atom": -3.463, "structure_is_from": "the Materials Project"}, {"formula": "NbO2", "space_group": "I4_1/a", "share_of_atoms": 0.333, "formation_energy_eV_per_atom": -2.793, "structure_is_from": "the Materials Project"}], "energy_above_that_mixture_meV_per_atom": 98}, "structure": {"cell": {"a": 10.153, "b": 3.832, "c": 7.079, "beta": 117.36}, "sites": [["Y", "2a", 0, 0, 0], ["Nb", "4i", 0.1795, 0, 0.6255], ["O", "4i", 0.022, 0, 0.6945], ["O", "4i", 0.2826, 0, 0.4106], ["O", "4i", 0.3519, 0, 0.8945]], "relaxed_in": "r²SCAN", "before_relaxation": {"source": "a calculated one from the Alexandria database", "space_group": "C2/m", "cell": {"a": 10.315, "b": 3.875, "c": 7.178, "beta": 117.55}, "sites": [["Y", "2a", 0, 0, 0], ["Nb", "4i", 0.1791, 0, 0.6256], ["O", "4i", 0.0226, 0, 0.6966], ["O", "4i", 0.2845, 0, 0.4136], ["O", "4i", 0.3528, 0, 0.8938]]}}, "notes_on_the_results": {"notes": ["Through its 6 O, Y shares edges with 2 Y, and corners with 8 Nb. Through its 6 O, Nb shares edges with 3 Nb, and corners with 4 Y and 2 Nb (Nb–O–Nb 148°).", "It has no gap, as the valence and conduction bands overlap, by at least 0.69 eV."]}, "run_times": {"relaxation_and_ground_state": ["The learned potential PET-MAD, first guess at the structure, which DFT may not use (9 atoms): 13 s on 4 vCPUs (Intel Xeon).", "r²SCAN single point, 5 runs (9 atoms): from 8 s (180 k-points, light settings) to 15 s (180 k-points, spin-polarised, light settings) on 4 vCPUs (AMD EPYC), summing to 58 s.", "r²SCAN single point, 15 runs (spin-polarised): from 8 s (18 atoms, 90 k-points, light settings) to 40 s (18 atoms, 480 k-points) on 16 vCPUs (AMD EPYC), summing to 3.7 min.", "r²SCAN relaxation, 2 runs (9 atoms, 360 k-points, spin-polarised): 21 s (9 steps) and 22 s (5 steps) on 16 vCPUs (AMD EPYC).", "r²SCAN single point with band energies, 2 runs (18 atoms, 480 k-points, spin-polarised): 27 s (bands at 43 k-points) and 39 s (bands at 282 k-points) on 16 vCPUs (AMD EPYC).", "Together these used 93 vCPU-minutes."]}}